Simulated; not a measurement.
{"fragment": "RuCl4", "formula": "RuCl4", "covered_by": "N(CH3)2*, 4 in the cell, or 4.1 a nm²", "face": "CsCl-type RuSi(110)", "about": "Part of a network of reactions for the thermal atomic layer deposition of RuSi on itself. The slab was cut from the crystal at rev-vdW-DF2's lattice (a = 2.931 Å), and is 6.3 Å thick, with its lowest 50% of atoms held and Ru and Si outermost. In rev-vdW-DF2 it had the lowest surface energy of 8 endings of 5 low-index faces that aren't polar, each in its smallest cell, at chemical potentials midway between those of the film's equilibria with its two neighbouring solids. In rev-vdW-DF2's tests of this slab with Cl, CO and an adatom, a finer k-mesh than the energies' moved an energy of adsorption by up to 0.03 eV (1.5%), a wider cell (where the site was the same) by 0.02 eV (1.1%), and more held layers by 0.04 eV (2.2%), where the percentages are of those energies' mean size. The film is taken to be this form of the crystal, though it may grow in another, or be amorphous.", "method": "Plane-wave PAW DFT in our DFT code. rev-vdW-DF2 made the structures and vibrations, from starts that learned potentials proposed, and r²SCAN+rVV10, optB88-vdW and RPBE are single points on those structures. optB88-vdW is close kin to rev-vdW-DF2, so their agreement shows little. RPBE has no dispersion, so it binds large fragments too weakly, to the slab and to each other. A star marks what is adsorbed. Energies are electronic, with no zero-point energy unless they say so. PET-MAD ran with D3 dispersion. The slab is Ru32Si32, with its lowest 32 atoms held, in a cell of 0.97 nm² by 27.5 Å, with a dipole correction. Its k-mesh is 2×2 shifted for structures and 3×3 for energies, which are extrapolated from a Gaussian smearing of 0.2 eV. Each energy had a search for lower electronic states. rev-vdW-DF2's also tested for a magnet, and the other methods have spin only where it found one. In a bond or a structure the slab's atoms are marked (s) and the layer's (l), and z is from the slab's highest atom under the layer alone. Atoms count as bonded within 1.22 times the sum of their covalent radii plus 0.1 Å, and hollows of different stacking aren't told apart. Wavenumbers are with the slab held still, so by the reduced mass the stretch of a bond to one of its atoms is too low, by up to about half where that atom is much the lighter. The layer is held still too, so the stretch of a heavy atom's bond to one of its light atoms can be several times too low. The layer's copies are spectators, and whatever the equation names is added to them. Every structure has that same count, which stay whole on the slab but are arranged anew, and its energy is taken against the layer alone, as its own search arranged it, which needn't be the lowest way. What is added can squeeze the spectators into the rest of a small cell, which can cost more than on a wide face at this coverage. Only a metal atom that is added, bare or in a complex, may bond to spectators, and not if one of its ligands is their like. Any other bond to one counts as another species, and so as another step. Whether such a layer would form, or last at a process's temperature, isn't tested here.", "the_layer_alone_in_rev-vdW-DF2": {"copies_by_their_bonds": {"N to 1 Ru and 1 Si": 4}}, "known_errors": ["Against 9 binding energies of H, O and small molecules on Ru, Rh and Ir, derived from measurements, the mean absolute error was 0.33 eV (29% of the mean size) in rev-vdW-DF2, 0.49 (43%) in r²SCAN+rVV10, 0.33 (29%) in optB88-vdW and 0.29 (25%) in RPBE. In rev-vdW-DF2, all of them were too strong. RPBE's error is mostly that of NH₃ and two alkanes, which it binds too weakly or not at all. In rev-vdW-DF2, 7 differences between them of over 0.2 eV (0.61 on average) were 25% off, and 100% had the right sign. So rev-vdW-DF2 missed our pass mark (0.2 eV and 25%, with differences under 50% off and 85% right in sign). Trends between faces are barely tested. No measured case had a halogen, a precursor or a large ligand, or was on Mo or a compound.", "In all 26 whole reactions that were checked against tabulated enthalpies (of metal halides, carbonyls and RuO₄), all four methods put the way from the gaseous precursor to the film too far uphill, by a mean 1.6 to 1.9 eV a molecule (47% to 57% of the mean size). Their spread doesn't show this error, and how it's shared among the steps is unknown.", "That check is of clean faces. Among spectators only two values were checked, water's binding among O on Ru and CO's barrier to burning among O on Rh (with 0.44 of a layer, against the measured 0.5), and the mean absolute error was 0.18 eV (20% of the mean size) in rev-vdW-DF2, 0.33 (37%) in r²SCAN+rVV10, 0.18 (21%) in optB88-vdW and 0.27 (30%) in RPBE. These are too few for a pass.", "A lower arrangement may exist. A fragment that is no step's reactant has seldom had such a start.", "Of 161 random states and tops on covered faces, a search twice as long from another seed found one lower by over 0.1 eV for 29 (18%), by 1.12 eV at most, and only a higher one for 25. It found one for 1 of the 2 that had none.", "In 14 random cases with no spin in the narrower cells, VASP's r²SCAN+rVV10 gave the saddles' heights over their two ends within 0.008 eV of this program's on average (1.0% of their mean size), and 0.04 eV at worst."], "search": "The learned potential PET-MAD relaxed 56 starts, and then 32 changes to the lowest. The starts brought the free molecule down onto the layer or into a hole in it, or took its poses from the clean face, so a lower form may lie behind a barrier. Some were set aside, as one of the slab's atoms left its site (4 starts); a spectator rose out of contact with the slab (2 starts). Another learned potential relaxed the lowest again. DFT relaxed 6 of the proposed structures.", "reaction": "RuCl4(g) → RuCl4*", "its_energy_eV": {"covered": {"rev-vdW-DF2": -1.62, "r²SCAN+rVV10": -1.81, "optB88-vdW": -1.85, "RPBE": 1.58, "range": "3.43 eV, 200% of their mean size (0.23 eV without RPBE)", "signs": "differ, but only by RPBE's"}, "clean": {"rev-vdW-DF2": -4.35, "r²SCAN+rVV10": -4.6, "optB88-vdW": -4.27, "RPBE": -2.34}}, "rise_from_the_clean_face_eV": {"rev-vdW-DF2": 2.73, "r²SCAN+rVV10": 2.79, "optB88-vdW": 2.42, "RPBE": 3.92, "range": "1.50 eV, 51% of their mean size (0.37 eV without RPBE)", "signs": "agree"}, "in_rev-vdW-DF2": {"bonded": "Ru to 2 Ru and 1 Si; Cl to 1 Ru (×4)", "bonded_on_the_clean_face": "Ru to 2 Ru and 1 Si; Cl to 1 Ru (×4)", "bonds_to_the_slab_Å": {"Ru1–Si(s)": [2.27], "Ru1–Ru(s)": [2.92, 2.95], "Cl2–Ru(s)": [2.42], "Cl3–Ru(s)": [2.49], "Cl4–Ru(s)": [2.44], "Cl5–Ru(s)": [2.54]}, "own_bonds_Å": {"Ru1–Cl2": 2.25, "Ru1–Cl3": 2.32, "Ru1–Cl4": 2.28, "Ru1–Cl5": 2.35}, "bader_charge_e": -1.54, "bader_charges_e": {"Ru1": 0.31, "Cl2": -0.44, "Cl3": -0.47, "Cl4": -0.45, "Cl5": -0.49}, "work_function_eV": {"the_layer_alone": 2.95, "with_it": 4.12}, "wavenumbers_cm-1": "106 109 126 178 181 184 190 195 200 205 216 302 332 375 403", "to_the_nearest_spectators_Å": ["Cl3–H(l) 2.28", "Cl2–H(l) 2.40", "Cl5–H(l) 2.47"], "structure_Å": "Ru1 0.00 0.00 1.60; Cl2 0.59 -2.12 2.05; Cl3 -0.52 2.24 1.89; Cl4 2.17 0.55 2.02; Cl5 -2.26 -0.61 1.77; Si(s) -0.54 0.26 -0.59; Ru(s) 2.10 0.29 -0.41; Ru(s) 0.43 -2.16 -0.36; Ru(s) -1.41 2.61 -0.41; Ru(s) -3.15 0.20 -0.47; H(l) -2.33 1.63 3.14; H(l) 2.78 -2.96 2.53; H(l) -2.65 -2.89 2.64"}, "notes": ["Each method takes the free molecule at its own lowest spin, with 0 unpaired electrons in rev-vdW-DF2, but 4 in r²SCAN+rVV10. On the surface they all began from rev-vdW-DF2's spin, so one that favours another may bind it too weakly, by up to several tenths of an eV."], "doubts": ["Some of these results are doubtful; see the notes after them."], "notes_on_the_results": {"doubts": ["RuCl4*, with the layer, moves an atom of the slab by about 1.05 Å, so it doesn't simply lie on the face as that was cut.", "In rev-vdW-DF2 1 of 6 starts of RuCl4* didn't stay as they were. The lowest of those moved an atom of the surface by 2.0 Å, 0.04 eV above the given state."]}, "run_times": ["a search for a fragment's layers with the learned potential PET-MAD (136 atoms): 4,438 s on 16 vCPUs (AMD EPYC).", "anneals by molecular dynamics, and relaxations with a learned potential, and not DFT (100 atoms): 91 s on one shared H100.", "relaxations with a learned potential, and not DFT, 2 runs (100 to 105 atoms): 1 to 3 s each on one shared H100.", "rev-vdW-DF2 relaxation of a slab in our DFT code, 11 runs (100 to 105 atoms): 89 to 807 s each on 16 vCPUs (AMD EPYC, Intel Xeon).", "rev-vdW-DF2 single point on a slab in our DFT code, with a search for lower electronic states, 5 runs (100 to 105 atoms): 36 to 658 s each on 16 vCPUs (AMD EPYC, Intel Xeon).", "a search for a fragment's poses with the learned potential PET-MAD (69 atoms): 687 s on 16 vCPUs (AMD EPYC).", "a search for a fragment's poses among spectators with the learned potential PET-MAD (105 atoms): 940 s on 16 vCPUs (AMD EPYC).", "r²SCAN+rVV10 single point on a slab in our DFT code, with a search for lower electronic states, 2 runs (100 to 105 atoms): 127 to 279 s each on 16 vCPUs (AMD EPYC, Intel Xeon).", "optB88-vdW single point on a slab in our DFT code, with a search for lower electronic states, 2 runs (100 to 105 atoms): 34 to 73 s each on 16 vCPUs (AMD EPYC, Intel Xeon).", "RPBE single point on a slab in our DFT code, with a search for lower electronic states, 2 runs (100 to 105 atoms): 44 to 67 s each on 16 vCPUs (Intel Xeon).", "rev-vdW-DF2 force constants of an adsorbate by finite differences in our DFT code (105 atoms): 545 s on 16 vCPUs (Intel Xeon).", "rev-vdW-DF2 relaxation with a molecule's height held in our DFT code, with the learned potential PET-MAD choosing the steps, 2 runs (105 atoms): 265 to 278 s each on 16 vCPUs (AMD EPYC).", "rev-vdW-DF2 single point on a slab in our DFT code, with a search for lower electronic states (105 atoms): 231 s on 32 vCPUs (AMD EPYC).", "r²SCAN+rVV10 single point on a slab in our DFT code, with a search for lower electronic states (105 atoms): 537 s on 32 vCPUs (AMD EPYC).", "optB88-vdW single point on a slab in our DFT code, with a search for lower electronic states (105 atoms): 467 s on 32 vCPUs (Intel Xeon).", "RPBE single point on a slab in our DFT code, with a search for lower electronic states (105 atoms): 198 s on 32 vCPUs (AMD EPYC)."]}